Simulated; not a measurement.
{"formula": "FeGe2O4", "space_group": "Imma", "property": "refractive index and optical absorption", "method": {"name": "r²SCAN+U by independent particles, moved to HSE06's gap, without excitons, local fields, phonons or spin–orbit coupling", "program": "dft", "known_error": "We have no test on magnets, and in our tests on 54 other crystals with direct gaps over 1.2 eV, it missed the refractive index measured below the gap by 3% on average."}, "notes": ["In a magnet one shift for all transitions is crude, and those within an ion's own shell, which colour many such crystals, are missing.", "The onsets share the error of HSE06's gap. In our tests on 44 magnetic insulators of 3d metals, HSE06 missed the measured gap, mostly an edge of absorption, by 0.7 eV on average, and was usually too wide.", "Coordinates of k are in the reciprocal axes of the conventional cell.", "The remaining notes are on the crystal's structure and ground state.", "In our tests on oxides, the gap in r²SCAN with a U missed measured ones by 0.5 eV on average, and was about as often too wide as too narrow.", "r²SCAN+U can choose the wrong magnetic order, or give one to a crystal that really has none.", "With a U, an order of the d orbitals can distort a crystal far more than it really does."], "structure": {"cell": {"a": 5.988, "b": 5.997, "c": 9.229}, "sites": [["Fe", "4e", 0, 0.25, 0.6431], ["Ge", "4a", 0, 0, 0], ["Ge", "4c", 0.25, 0.25, 0.25], ["O", "8h", 0, 0.0131, 0.7996], ["O", "8i", 0.2192, 0.25, 0.0003]], "relaxed_in": "r²SCAN+U (U = 2.5 eV on Fe)", "starting_structure": "a calculated one from the Open Quantum Materials Database"}, "values": {"refractive_index_at_long_wavelengths": 2.28, "electronic_permittivity": 5.19, "refractive_index_at_589_nm": 2.5, "refractive_index_at_589_nm_by_polarisation": {"along a": 2.45, "along b": 2.46, "along c": 2.58}, "birefringence_at_long_wavelengths": 0.051, "birefringence_at_589_nm": 0.131, "abbe_number": null, "onset_of_direct_absorption_at_1_per_μm_eV": 2.37, "onset_above_band_gap_eV": 0.68, "onset_of_direct_absorption_at_10_per_μm_eV": 2.68, "direct_absorption_at_589_nm_per_μm": 0, "efficiency_of_an_ideal_solar_cell_0.5_μm_thick_by_direct_absorption_percent": 10.6}, "ground_state": {"method": "r²SCAN+U", "program": "dft", "energy_above_hull_meV_per_atom": 397, "magnetic_order": "antiferromagnetic"}, "notes_on_the_results": {"notes": ["Every transition is moved up by 0.75 eV, which makes the least direct gap 2.15 eV, as in HSE06. The band gap in HSE06 is 1.69 eV, and without phonons nothing is absorbed between the two.", "The transition across r²SCAN+U's least direct gap, at the zone-boundary point k = (0, 0.5, 0.5), is forbidden or nearly so: its Kane energy 2|p|²/m is under 0.01 eV. The first transition at that point whose mean Kane energy is 1 eV or more lies 2.80 eV higher.", "The polarisations' onsets lie close together: their spread, from where one reaches 1 per μm to where all do, is 0.06 eV.", "Up to 9 eV, the mean ε₂, smoothed, has peaks of 3.3 at 3.3 eV and 5.3 at 7.2 eV.", "The mean index rises by 0.1587 from 656 to 486 nm, for an Abbe number of 9.5, which doesn't count, since the crystal absorbs at or near those wavelengths.", "Sunlight (AM1.5G) offers 22.7 mA/cm² above the band gap of 1.69 eV, of which a film 500 nm thick on a mirror, with no reflection at its front, absorbs 8.5 by direct transitions. With only the radiative loss of a perfect absorber with that gap, a film's efficiency would be 10.6%. With so indirect a gap a real film also absorbs with a phonon's help, as silicon does, and could be far more efficient.", "The remaining notes are on the crystal's structure and ground state.", "The crystal's relaxation began in space group I4_1/amd with 14 atoms in the primitive cell, and didn't keep that symmetry.", "Against the structure on which the magnetic orders were first compared, the lowest one's relaxation shifts atoms by up to 0.26 Å."]}, "run_times": {"this_property": ["HSE06 single point with band energies (14 atoms, 48 k-points, bands at 7 k-points, spin-polarised): 1.9 min on 16 vCPUs (AMD EPYC).", "r²SCAN+U single point with independent-particle optics, 2 runs (14 atoms, 245 k-points, spin-polarised): 50 s (1 k-point for the optics, 28 empty bands) and 20 min (49 empty bands) on 16 vCPUs (AMD EPYC).", "Together these used 6.0 vCPU-hours."]}}